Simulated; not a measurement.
{"formula": "GeSe", "space_group": "Cmcm", "property": "band gap", "method": {"name": "HSE06, without phonons or spin–orbit coupling, but for the values that name the coupling", "program": "dft"}, "notes": ["HSE06's band edges were sought on its k-mesh, at points where the ground state's bands lie at or near their edges, and where its own levels pointed to a narrower gap. So a place that symmetry doesn't fix is usually taken from those bands, and is only rough.", "Coordinates of k are in the reciprocal axes of the conventional cell."], "values": {"band_gap_eV": 0.79, "gap_type": "indirect", "valence_top_at": "near k = (0.39, 0, 0)", "conduction_bottom_at": "near k = (0.15, 1, 0)", "least_direct_gap_eV": 1.13, "least_direct_gap_at": "near k = (0, 0.93, 0.37)", "band_gap_with_spin_orbit_eV": 0.78}, "measured": ["Measured on GeSe (Pnma): band gap 1.13 eV (single crystal, room-temperature absorption).", "Measured on GeSe (orthorhombic, Pnma): band gap 1.16 eV.", "Measured on GeSe (orthorhombic layered, Pnma): smallest direct gap 1.21 eV (300 K, photoreflectance).", "Measured on GeSe (Pnma): smallest direct gap 1.15 eV (single crystal, room-temperature absorption)."], "structure": {"cell": {"a": 4.004, "b": 11.3, "c": 4.017}, "sites": [["Ge", "4c", 0, 0.1398, 0.25], ["Se", "4c", 0, 0.3602, 0.25]], "relaxed_in": "r²SCAN+rVV10", "starting_structure": "a calculated one from the Open Quantum Materials Database"}, "ground_state": {"method": "r²SCAN+rVV10", "program": "dft", "energy_above_hull_meV_per_atom": 79, "band_gap_eV": 0.51, "magnetic_order": "none"}, "notes_on_the_results": {"notes": ["The gap with spin–orbit coupling is HSE06's, less the 0.01 eV that the coupling takes from the gap in r²SCAN on this structure.", "The remaining notes are on the crystal's structure and ground state.", "The crystal lies 79 meV per atom above another structure of this formula, one from Alexandria in space group R-3m.", "Another structure of this formula, a measured one (COD 1528768) in space group Pnma, lies 50 meV per atom below the crystal."], "on_the_method": {"known_error": "In our tests on 27 semiconductors to which it gave under 1 eV, HSE06 missed the measured gap by 0.2 eV on average."}}, "run_times": {"this_property": ["HSE06 single point with band energies (4 atoms, 300 k-points, bands at 11 k-points): 2.7 min on 16 vCPUs (AMD EPYC).", "r²SCAN single point, 2 runs (4 atoms): 3 s (120 k-points) and 5 s (400 k-points) on 4 vCPUs (AMD EPYC).", "r²SCAN single point with band energies, 5 runs (4 atoms, 240 k-points): from 5 s (bands at 40 k-points) to 13 s (bands at 238 k-points) on 4 vCPUs (AMD EPYC), summing to 37 s.", "r²SCAN+SOC single point with band energies (4 atoms, 200 k-points, with a search for the band edges): 53 s on 16 vCPUs (AMD EPYC).", "Together these used 60 vCPU-minutes.", "Of these, the runs added for a study of the band edges with spin–orbit coupling used 17 vCPU-minutes."]}}